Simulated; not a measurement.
{"formula": "SiAs2", "space_group": "Pa-3", "property": "cell", "units": {"volume": "Å³ per atom", "a": "Å"}, "notes": ["A calculated cell leaves out zero-point and thermal expansion, unless its method names them.", "The starting structure is a calculated one from the Materials Project, with 12 atoms in the primitive cell.", "A method without structure_from relaxed the crystal itself. Its time sums all of its runs on this crystal, with any search of magnetic orders. A method with structure_from starts from that ground state, whose runs its time leaves out, and so does one with relaxed_again_from, which then relaxes the crystal by its own method. Runs on elements and free atoms, which many crystals share, are mostly left out too. Machines differ, so like runs' times can differ severalfold. K-points are counted before symmetry."], "calculated": {"the local density approximation": [{"method": "LDA", "program": "our DFT code", "values": {"volume": 17.87, "a": 5.986}, "vCPU_hours": 0.063, "longest_run": "Our DFT code, LDA single point with band energies (12 atoms, 250 k-points, bands at 69 k-points): 19 s on 4 vCPUs (Intel Xeon)"}], "GGAs": [{"method": "AM05", "program": "VASP 6.6.1", "values": {"volume": 18.09, "a": 6.01}}, {"method": "BLYP", "program": "our DFT code", "values": {"volume": 20.64, "a": 6.28}, "vCPU_hours": 0.049, "longest_run": "Our DFT code, BLYP relaxation (12 atoms, 250 k-points, 5 steps): 11 s on 4 vCPUs (AMD EPYC)"}, {"method": "PBE", "program": "VASP 6.6.1", "values": {"volume": 18.97, "a": 6.106}}, {"method": "PBE", "program": "our DFT code", "values": {"volume": 18.94, "a": 6.102}, "vCPU_hours": 0.053, "longest_run": "Our DFT code, PBE single point with band energies (12 atoms, 250 k-points, bands at 69 k-points): 18 s on 4 vCPUs (Intel Xeon)"}, {"method": "PBEsol", "program": "our DFT code", "values": {"volume": 18.21, "a": 6.023}, "vCPU_hours": 0.063, "longest_run": "Our DFT code, PBEsol single point with band energies (12 atoms, 250 k-points, bands at 69 k-points): 20 s on 4 vCPUs (Intel Xeon)"}, {"method": "PBEsol", "program": "VASP 6.6.1", "values": {"volume": 18.21, "a": 6.023}}, {"method": "revPBE", "program": "our DFT code", "values": {"volume": 19.22, "a": 6.133}, "vCPU_hours": 0.054, "longest_run": "Our DFT code, revPBE relaxation (12 atoms, 250 k-points, 5 steps): 10 s on 4 vCPUs (AMD EPYC)"}, {"method": "RPBE", "program": "our DFT code", "values": {"volume": 19.34, "a": 6.145}, "vCPU_hours": 0.054, "longest_run": "Our DFT code, RPBE single point (12 atoms, 54 k-points, spin-polarised): 12 s on 4 vCPUs (Intel Xeon)"}], "GGAs with dispersion forces": [{"method": "BEEF-vdW", "program": "VASP 6.6.1", "values": {"volume": 19.17, "a": 6.127}}, {"method": "optB86b-vdW", "program": "VASP 6.6.1", "values": {"volume": 18.7, "a": 6.077}}, {"method": "optB88-vdW", "program": "VASP 6.6.1", "values": {"volume": 19.17, "a": 6.127}}, {"method": "PBE+D3", "program": "our DFT code", "values": {"volume": 18.11, "a": 6.012}, "vCPU_hours": 0.048, "longest_run": "Our DFT code, PBE+D3 relaxation (12 atoms, 250 k-points, 5 steps): 9 s on 4 vCPUs (AMD EPYC)"}, {"method": "rev-vdW-DF2", "program": "VASP 6.6.1", "values": {"volume": 18.78, "a": 6.085}}, {"method": "revPBE+D3", "program": "our DFT code", "values": {"volume": 17.63, "a": 5.958}, "vCPU_hours": 0.057, "longest_run": "Our DFT code, revPBE+D3 single point (12 atoms, 250 k-points, spin-polarised, light settings): 12 s on 4 vCPUs (Intel Xeon)"}, {"method": "rVV10", "program": "VASP 6.6.1", "values": {"volume": 19.74, "a": 6.187}}, {"method": "vdW-DF-cx", "program": "VASP 6.6.1", "values": {"volume": 18.4, "a": 6.044}}, {"method": "vdW-DF2", "program": "VASP 6.6.1", "values": {"volume": 21.71, "a": 6.386}}, {"method": "vdW-DF3-opt2", "program": "VASP 6.6.1", "values": {"volume": 18.75, "a": 6.082}}], "meta-GGAs": [{"method": "LAK", "program": "VASP 6.6.1", "values": {"volume": 19.03, "a": 6.113}}, {"method": "MS2", "program": "VASP 6.6.1", "values": {"volume": 17.72, "a": 5.969}}, {"method": "OFR2", "program": "VASP 6.6.1", "values": {"volume": 18.34, "a": 6.037}}, {"method": "revTPSS", "program": "VASP 6.6.1", "values": {"volume": 18.09, "a": 6.01}}, {"method": "r²SCAN", "program": "our DFT code", "values": {"volume": 18.5, "a": 6.055}, "vCPU_hours": 0.11, "longest_run": "Our DFT code, r²SCAN single point (12 atoms, 432 k-points): 17 s on 4 vCPUs (AMD EPYC)"}, {"method": "r²SCAN", "program": "VASP 6.6.1", "values": {"volume": 18.51, "a": 6.057}}, {"method": "r²SCAN", "program": "ABINIT 10.8.3", "values": {"volume": 18.51, "a": 6.056}}, {"method": "r²SCAN+D3", "program": "our DFT code", "values": {"volume": 18.13, "a": 6.015}, "vCPU_hours": 0.12, "longest_run": "Our DFT code, r²SCAN+D3 relaxation (12 atoms, 250 k-points, 5 steps): 12 s on 16 vCPUs (Intel Xeon)"}, {"method": "r²SCAN+D4", "program": "our DFT code", "values": {"volume": 18.24, "a": 6.026}, "vCPU_hours": 0.082, "longest_run": "Our DFT code, r²SCAN+D4 single point (12 atoms, 432 k-points): 8 s on 4 vCPUs (AMD EPYC)"}, {"method": "r²SCAN+rVV10", "program": "our DFT code", "values": {"volume": 18.33, "a": 6.036}, "vCPU_hours": 0.17, "longest_run": "Our DFT code, r²SCAN+rVV10 single point with band energies (12 atoms, 250 k-points, bands at 69 k-points): 18 s on 16 vCPUs (AMD EPYC)"}, {"method": "r²SCAN-L", "program": "VASP 6.6.1", "values": {"volume": 18.76, "a": 6.083}}, {"method": "SCAN", "program": "VASP 6.6.1", "values": {"volume": 18.25, "a": 6.028}}], "hybrid functionals": [{"method": "B3LYP", "program": "our DFT code", "values": {"volume": 19.38, "a": 6.149}, "vCPU_hours": 0.66, "longest_run": "Our DFT code, B3LYP relaxation (12 atoms, 54 k-points, 3 steps): 2.1 min on 16 vCPUs (Intel Xeon)"}, {"method": "HSE06", "program": "our DFT code", "values": {"volume": 18.19, "a": 6.021}, "vCPU_hours": 0.45, "longest_run": "Our DFT code, HSE06 relaxation (12 atoms, 54 k-points, 4 steps): 81 s on 16 vCPUs (AMD EPYC)"}, {"method": "HSE06", "program": "VASP 6.6.1", "values": {"volume": 18.23, "a": 6.025}}, {"method": "HSE06+D3", "program": "our DFT code", "values": {"volume": 17.36, "a": 5.928}, "vCPU_hours": 0.37, "longest_run": "Our DFT code, HSE06+D3 relaxation (12 atoms, 54 k-points, 4 steps): 60 s on 16 vCPUs (AMD EPYC)"}, {"method": "HSEsol", "program": "our DFT code", "values": {"volume": 17.81, "a": 5.979}, "vCPU_hours": 0.62, "longest_run": "Our DFT code, HSEsol relaxation (12 atoms, 54 k-points, 4 steps): 2.0 min on 16 vCPUs (Intel Xeon)"}, {"method": "PBE0", "program": "our DFT code", "values": {"volume": 18.13, "a": 6.014}, "vCPU_hours": 0.73, "longest_run": "Our DFT code, PBE0 relaxation (12 atoms, 54 k-points, 4 steps): 2.4 min on 16 vCPUs (AMD EPYC)"}, {"method": "r²SCAN0", "program": "our DFT code", "values": {"volume": 18.0, "a": 6}, "vCPU_hours": 0.61, "longest_run": "Our DFT code, r²SCAN0 relaxation (12 atoms, 54 k-points, 4 steps): 2.0 min on 16 vCPUs (Intel Xeon)"}, {"method": "r²SCANh", "program": "our DFT code", "values": {"volume": 18.28, "a": 6.031}, "vCPU_hours": 0.64, "longest_run": "Our DFT code, r²SCANh relaxation (12 atoms, 54 k-points, 4 steps): 2.1 min on 16 vCPUs (Intel Xeon)"}]}}